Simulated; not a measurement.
{"formula": "C5H5BBrF4N", "space_group": "C2/c", "property": "Bader charges", "method": {"name": "r²SCAN+rVV10, with Bader's analysis of the density", "program": "our DFT code", "known_error": "In our tests on over 100 crystals, our DFT code's and VASP's mean charges of an element differed by 0.01 e in the median, and by about 0.3 e at most, in perchlorates, where our DFT code's match a calculation with all the electrons."}, "notes": ["Sites are numbered by element in the order of the structure's list, and are given only where an element's atoms differ by 0.05 e or more.", "A Bader charge is not an oxidation state: in a salt it's usually smaller, and in an alloy it also counts how the atoms share the space.", "Our own script averages the atoms' charges, and gives any maximum of the density on a bond between two like atoms of a non-metal or metalloid to those atoms.", "The remaining notes are on the crystal's structure and ground state.", "In a crystal of molecules, the gap in r²SCAN+rVV10 was typically 35 to 45% narrower than by G₀W₀ in our tests."], "structure": {"cell": {"a": 5.141, "b": 22.645, "c": 7.176, "beta": 110.1}, "sites": [["C", "4e", 0, 0.1875, 0.25], ["C", "8f", 0.1316, 0.0964, 0.1446], ["C", "8f", 0.1347, 0.1572, 0.141], ["H", "4e", 0, 0.0232, 0.25], ["H", "8f", 0.2309, 0.0695, 0.0646], ["H", "8f", 0.2402, 0.1795, 0.0544], ["B", "4e", 0, 0.4311, 0.25], ["N", "4e", 0, 0.0683, 0.25], ["Br", "4e", 0, 0.2705, 0.25], ["F", "8f", 0.0008, 0.3954, 0.4091], ["F", "8f", 0.2372, 0.4672, 0.3081]], "relaxed_in": "r²SCAN+rVV10", "starting_structure": "a measured one from the Crystallography Open Database"}, "values": {"mean_charges_e": {"C": 0.22, "H": 0.23, "B": 2.52, "N": -1.34, "Br": 0.01, "F": -0.87}, "charges_of_unlike_sites_e": {"C1": -0.09, "C2": 0.54, "C3": 0.07, "H1": 0.54, "H2": 0.19, "H3": 0.12}, "mean_basin_volumes_Å3": {"C": 10.2, "H": 5.2, "B": 1.0, "N": 12.3, "Br": 35.3, "F": 15.7}}, "ground_state": {"method": "r²SCAN+rVV10", "program": "our DFT code", "energy_above_hull_meV_per_atom": 174, "magnetic_order": "none"}, "notes_on_the_results": {"notes": ["The basins leave out 4% of the cell, where the density is under 0.001 electrons per bohr³.", "The remaining notes are on the crystal's structure and ground state.", "Its volume ends 7% smaller than in the measured structure from which it began. The calculation leaves out thermal and zero-point expansion."]}, "run_times": {"this_property": ["Our DFT code, r²SCAN+rVV10 single point with Bader charges (34 atoms, 135 k-points): 22 s on 16 vCPUs (AMD EPYC)."]}}